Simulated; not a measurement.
{"formula": "Rb3Eu(PO4)2", "space_group": "P-3m1", "property": "relaxed structure and formation energy", "method": {"name": "r²SCAN", "program": "dft", "known_error": "On oxides and halides in our tests, it missed measured formation enthalpies by 0.07 eV per atom and volumes by 1% on average. Its competing phases and elements may have used any of our builds. Put on one zero, their energies agreed within 0.13 meV per atom in nine of ten, but about one magnetic run in fifty ended in another state."}, "notes": ["A learned potential took the relaxation's first steps, and DFT finished it. No distortion of lower symmetry was looked for, except any that an order of spins or orbitals brings, so the crystal may be unstable against one.", "The hull is built from a list of measured and predicted phases of these elements, in the same method. Most of those were relaxed by a learned potential and then loosely by DFT, which in a few left the potential's cell as it was.", "A label such as Rb1 counts that element's sites, in the structure's order.", "The formation energy is relative to bcc Rb, distorted bcc Eu (antiferromagnetic in r²SCAN), black P (measured enthalpies usually start from red P or else from white P, which lies higher) and O₂ molecules.", "Our list of phases has no other structure of this formula, so none was compared.", "r²SCAN puts Eu's filled 4f levels too high, which narrows the gap of a compound of divalent Eu or closes it, and its volume can be 5% too small. It also binds trivalent Eu too weakly, by about 0.6 eV for each Eu atom beyond its usual error, in our test against measurement.", "Beside the open 4f shell of trivalent Ce, Eu or Yb, the gap in r²SCAN usually opens at the 4f levels, and was 4 to 8 times too narrow in our tests on five oxides.", "r²SCAN can choose the wrong magnetic order, or give one to a crystal that really has none."], "caution": "Some of these results are doubtful; see the notes after them.", "structure": {"cell": {"a": 5.796, "c": 8.001}, "sites": [["Rb", "1a", 0, 0, 0], ["Rb", "2d", "1/3", "2/3", 0.2614], ["Eu", "1b", 0, 0, 0.5], ["P", "2d", "1/3", "2/3", 0.7333], ["O", "2d", "1/3", "2/3", 0.9222], ["O", "6i", 0.188, 0.812, 0.6656]], "relaxed_in": "r²SCAN", "before_relaxation": {"source": "a guess, made by putting other elements into another crystal's structure, and relaxing or resizing it with learned potentials", "space_group": "P-3m1", "cell": {"a": 5.767, "c": 8.14}, "sites": [["Rb", "1a", 0, 0, 0], ["Rb", "2d", "1/3", "2/3", 0.2496], ["Eu", "1b", 0, 0, 0.5], ["P", "2d", "1/3", "2/3", 0.7309], ["O", "2d", "1/3", "2/3", 0.9166], ["O", "6i", 0.1877, 0.8123, 0.6649]]}}, "values": {"formation_energy_eV_per_atom": -2.656, "energy_above_hull_meV_per_atom": 0, "cohesive_energy_eV_per_atom": 5.08, "band_gap_eV": 0.53, "gap_is_direct": false, "least_direct_gap_eV": 0.66, "density_g_per_cm3": 4.27, "volume_Å3_per_atom": 16.62, "magnetic_order": "ferromagnetic", "kind_of_order_is_decided_in_this_method": false, "net_moment_μB_per_formula_unit": 6.0, "dimensions_of_bonding": 3, "is_polar": false, "nearest_neighbours_Å": {"P–O": 1.51, "Eu–O": 2.31, "Rb–O": 2.71}, "neighbours": {"Rb1": "12 O (6 at 3.27 and 6 at 3.40 Å)", "Rb2": "7 O (1 at 2.71 and 6 at 2.96 Å) [3 more O at 3.55 Å]", "Eu": "6 O at 2.31 Å [EuO₆ octahedron]", "P": "4 O (1 at 1.51 and 3 at 1.56 Å)", "O1": "1 P at 1.51 Å and 4 Rb (1 at 2.71 and 3 at 3.40 Å)", "O2": "1 P at 1.56 Å, 1 Eu at 2.31 Å and 3 Rb (2 at 2.96 and 1 at 3.27 Å)"}, "shortest_distances_of_other_pairs_Å": {"Rb–Eu": 3.85, "Rb–Rb": 3.95}, "lowest_mixture_of_other_formulas": [{"formula": "Rb3PO4", "space_group": "Pnma", "share_of_atoms": 0.571, "formation_energy_eV_per_atom": -2.357, "structure_is_from": "the Materials Project"}, {"formula": "EuPO4", "space_group": "P2_1/c", "share_of_atoms": 0.429, "formation_energy_eV_per_atom": -2.972, "structure_is_from": "the Materials Project"}], "energy_above_that_mixture_meV_per_atom": -35}, "notes_on_the_results": {"notes": ["The lowest orders that were compared lie within 1 meV per magnetic atom of each other, so in this method the crystal would order only below about 10 K, if at all, unless other pairs of spins couple more strongly.", "Through its 6 O, Eu shares corners with 6 P. Through its 4 O, P shares corners with 3 Eu. That count leaves out Rb.", "The relaxed crystal is itself among the listed phases, one built by analogy with a form of Rb₃YP₂O₈.", "Its Eu has a moment of about 6 μB, which marks it as trivalent, or nearly so. The real trivalent ion has no moment in its ground state, since its orbital moment, which is left out here, cancels its spin. r²SCAN also puts its one empty majority-spin 4f level at or just above the Fermi level, which closes any real gap or makes it far too narrow.", "The magnetic order is undecided, since the lowest states are too close to rank with confidence.", "The band gap is indirect, from L to A. Both edges of the gap belong to the majority spin. The least direct gap within one spin lies at a point near k = (0, 0.19, 0.35). Here k is in the reciprocal axes of the conventional cell."]}, "run_times": {"relaxation_and_ground_state": ["The learned potential PET-OMat, first guess at the structure, which DFT may not use (14 atoms): 14 s on 4 vCPUs (AMD EPYC).", "r²SCAN single point, 4 runs (spin-polarised): from 11 s (14 atoms, 48 k-points) to 18 s (28 atoms, 36 k-points, light settings) on 4 vCPUs (Intel Xeon), summing to 52 s.", "r²SCAN single point, 5 runs (spin-polarised): from 7 s (14 atoms, 288 k-points) to 12 s (28 atoms, 144 k-points) on 16 vCPUs, summing to 49 s.", "r²SCAN relaxation (14 atoms, 100 k-points, spin-polarised, 7 steps): 12 s on 16 vCPUs (AMD EPYC).", "r²SCAN single point with band energies, 2 runs (14 atoms, 288 k-points, spin-polarised): 11 s (bands at 74 k-points) and 26 s (bands at 31 k-points) on 16 vCPUs.", "Together these used 31 vCPU-minutes."]}}